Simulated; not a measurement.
{"formula": "Ba2Pd5Bi3", "space_group": "Ibam", "property": "relaxed structure and formation energy", "method": {"name": "r²SCAN+rVV10", "program": "dft"}, "notes": ["A learned potential took the relaxation's first steps, and DFT finished it. No distortion of lower symmetry was looked for, except any that an order of spins or orbitals brings, so the crystal may be unstable against one.", "The values with spin–orbit coupling rest on a further run, with no atom moved. All the others leave it out. In our tests on four compounds of Pb, formation energies lay 0.12 eV per atom below measured enthalpies on average without the coupling, and 0.03 below with it.", "The hull is built from a list of measured and predicted phases of these elements, in the same method. Most of those were relaxed by a learned potential and then loosely by DFT, which in a few left the potential's cell as it was.", "In our tests the cohesive energies of 22 transition metals missed by 0.4 eV per atom on average, and a compound carries its elements' errors in proportion.", "Without spin–orbit coupling, which lowers free atoms of Tl, Pb, Bi and Po, the cohesive energy is too high.", "The states at the Fermi level are averaged over about 0.1 eV.", "A label such as Pd1 counts that element's sites, in the structure's order.", "The formation energy is relative to bcc Ba, fcc Pd (ferromagnetic in r²SCAN+rVV10, unlike the real metal; the moments lower that metal by about 10 meV per Pd atom) and rhombohedral Bi.", "Our list of phases has no other structure of this formula, so none was compared."], "structure": {"cell": {"a": 10.998, "b": 12.98, "c": 6.912}, "sites": [["Ba", "8j", 0.2339, 0.1275, 0], ["Pd", "4a", 0, 0, 0.25], ["Pd", "8g", 0, 0.2719, 0.25], ["Pd", "8j", 0.1469, 0.3863, 0], ["Bi", "4b", 0.5, 0, 0.25], ["Bi", "8j", 0.1086, 0.8623, 0]], "relaxed_in": "r²SCAN+rVV10", "before_relaxation": {"source": "a calculated one from the Alexandria database", "space_group": "Ibam", "cell": {"a": 11.134, "b": 13.23, "c": 7.015}, "sites": [["Ba", "8j", 0.2344, 0.1283, 0], ["Pd", "4a", 0, 0, 0.25], ["Pd", "8g", 0, 0.2669, 0.25], ["Pd", "8j", 0.142, 0.3848, 0], ["Bi", "4b", 0.5, 0, 0.25], ["Bi", "8j", 0.1113, 0.865, 0]]}}, "values": {"formation_energy_eV_per_atom": -0.59, "energy_above_hull_meV_per_atom": 47, "cohesive_energy_eV_per_atom": 4.02, "band_gap_eV": 0.0, "states_at_fermi_level_per_eV_per_atom": 0.65, "unenhanced_sommerfeld_coefficient_mJ_per_K2_per_mol_of_atoms": 1.54, "density_g_per_cm3": 9.65, "volume_Å3_per_atom": 24.67, "magnetic_order": "none", "formation_energy_with_spin_orbit_eV_per_atom": -0.559, "band_gap_with_spin_orbit_eV": 0.0, "states_at_fermi_level_with_spin_orbit_per_eV_per_atom": 0.65, "dimensions_of_bonding": 3, "is_polar": false, "nearest_neighbours_Å": {"Pd–Bi": 2.71, "Ba–Pd": 3.39}, "neighbours": {"Ba": "10 Pd at 3.39 to 3.70 Å and 7 Bi at 3.51 to 3.78 Å", "Pd1": "4 Bi at 2.76 Å, 4 Pd (2 at 3.46 and 2 at 3.53 Å) and 4 Ba at 3.51 Å", "Pd2": "3 Bi (2 at 2.73 and 1 at 2.96 Å), 2 Pd at 2.79 Å and 4 Ba (2 at 3.62 and 2 at 3.64 Å) [3 more Pd at 3.46 to 3.53 Å]", "Pd3": "3 Bi (1 at 2.71 and 2 at 2.79 Å), 2 Pd at 2.79 Å and 4 Ba (1 at 3.39, 1 at 3.49 and 2 at 3.70 Å)", "Bi1": "6 Pd (4 at 2.79 and 2 at 2.96 Å), 2 Bi at 3.46 Å and 4 Ba at 3.78 Å [distorted cuboctahedron]", "Bi2": "5 Pd (1 at 2.71, 2 at 2.73 and 2 at 2.76 Å) and 5 Ba at 3.51 to 3.77 Å"}, "lowest_mixture_of_other_formulas": [{"formula": "BaPd2Bi2", "space_group": "P2_1/m", "share_of_atoms": 0.7, "formation_energy_eV_per_atom": -0.706, "structure_is_from": "the Materials Project"}, {"formula": "BaPd2", "space_group": "Fd-3m", "share_of_atoms": 0.18, "formation_energy_eV_per_atom": -0.657, "structure_is_from": "the Materials Project"}, {"formula": "Pd5Bi", "space_group": "C2/m", "share_of_atoms": 0.12, "formation_energy_eV_per_atom": -0.207, "structure_is_from": "Alexandria"}], "energy_above_that_mixture_meV_per_atom": 47}, "notes_on_the_results": {"notes": ["The relaxed crystal is itself among the listed phases, one from Alexandria.", "No lower state came from starting with parallel or opposed spins."], "on_the_method": {"known_error": "On compounds with a large volume per atom in our tests, it missed measured formation enthalpies by 0.06 eV per atom and volumes by 1.7% on average. Its competing phases and elements may have used any of our builds. Put on one zero, their energies agreed within 0.13 meV per atom in nine of ten, but about one magnetic run in fifty ended in another state."}}, "run_times": {"relaxation_and_ground_state": ["The learned potential PET-MAD, first guess at the structure, which DFT may not use (20 atoms): 16 s on 4 vCPUs (AMD EPYC).", "r²SCAN+rVV10 single point (20 atoms, 24 k-points, spin-polarised): 45 s on 4 vCPUs (Intel Xeon).", "r²SCAN+rVV10 single point, 11 runs (20 atoms): from 15 s (75 k-points, light settings) to 53 s (75 k-points, spin-polarised, light settings) on 16 vCPUs (Intel Xeon), summing to 5.9 min.", "r²SCAN+rVV10 relaxation (20 atoms, 96 k-points, 6 steps): 59 s on 16 vCPUs (Intel Xeon).", "r²SCAN+rVV10 single point with band energies (20 atoms, 96 k-points, bands at 108 k-points): 66 s on 16 vCPUs (Intel Xeon).", "r²SCAN+rVV10 single point with density of states (20 atoms, 45 k-points, 360-point k-mesh for the density of states): 45 s on 16 vCPUs (Intel Xeon).", "r²SCAN+rVV10+SOC single point with density of states (20 atoms, 45 k-points, 360-point k-mesh for the density of states): 1.8 min on 16 vCPUs (Intel Xeon).", "Together these used 2.9 vCPU-hours."]}}